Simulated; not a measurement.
{"formula": "BaRuIrGe2", "space_group": "I-4m2", "property": "Mössbauer parameters", "of": {"nucleus": "193Ir"}, "method": {"name": "r²SCAN", "program": "dft", "known_error": "These runs use's own PAW data, which differ from the ground state's."}, "notes": ["Spin–orbit coupling is left out, which can move the gradients at and beside Ir. In our tests it moved some heavy elements' by next to nothing, and Bi's in Bi₂Se₃ by over half."], "structure": {"cell": {"a": 4.291, "c": 11.427}, "sites": [["Ba", "2a", 0, 0, 0], ["Ru", "2c", 0, 0.5, 0.25], ["Ir", "2d", 0, 0.5, 0.75], ["Ge", "4e", 0, 0, 0.3512]], "relaxed_in": "r²SCAN", "starting_structure": "a calculated one from the Alexandria database"}, "values": {"sites": {"Ir": {"isomer_shift_mm_per_s": -0.46, "quadrupole_splitting_mm_per_s": 2.7, "Vzz_1e21_V_per_m2": 17.5, "asymmetry": 0, "Vzz_axis": "along c"}}}, "ground_state": {"method": "r²SCAN", "program": "dft", "energy_above_hull_meV_per_atom": 0, "magnetic_order": "none"}, "notes_on_the_results": {"notes": ["The parameters are for atoms at rest. Velocities are for the γ ray of 73 keV. The splitting has the sign of eQVzz, for the ground level's tabulated quadrupole moment Q of +751 mb (Stone, IAEA, INDC(NDS)-0833, 2021).", "By Löwdin's projections in the DFT code, Ir's d orbitals hold 8.10 electrons, and dxy + dx²−y² − (dxz + dyz)/2 − dz² is −0.22, with z along the axis of Vzz. These counts move charge from anions to cations, so they compare only between sites with like neighbours, and to about 0.03 electron. A positive imbalance makes Vzz more positive, but uneven p orbitals, which aren't counted, often outweigh it.", "The isomer shift is against Ir metal, from the density at the nucleus by a straight line that is fitted to the measured shifts of 7 sites. So few sites make the known error itself unsure, and five of them are complex ions, which we calculated in salts of our own choice."]}, "run_times": {"this_property": ["r²SCAN single point with electric field gradients (5 atoms, 4,000 k-points): 48 s on 4 vCPUs (Intel Xeon).", "r²SCAN single point with electric field gradients on a coarser k-mesh as a check (5 atoms, 1,944 k-points): 20 s on 4 vCPUs (Intel Xeon).", "r²SCAN single point (5 atoms, 864 k-points): 24 s on 4 vCPUs (AMD EPYC).", "Together these used 6.1 vCPU-minutes."]}}